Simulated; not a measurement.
{"formula": "LiReCl6", "space_group": "C2/m", "property": "refractive index and optical absorption", "method": {"name": "r²SCAN+rVV10 by independent particles, moved to HSE06's gap, without excitons, local fields, phonons or spin–orbit coupling", "program": "dft", "known_error": "Our tests don't cover a spectrum that fails its checks."}, "notes": ["The remaining notes are on the crystal's structure and ground state.", "The ground state's two gaps alone don't show whether spin–orbit coupling has inverted the bands.", "Without a U, the gap in r²SCAN+rVV10 of a compound with moments on an open d shell can be several times too narrow.", "The magnetic orders were compared without spin–orbit coupling, which is strong on Re, and can change which is lowest.", "r²SCAN+rVV10 can choose the wrong magnetic order, or give one to a crystal that really has none."], "caution": "Some of these results are doubtful; see the notes after them.", "values": {"refractive_index_at_589_nm": null, "onset_of_direct_absorption_at_1_per_μm_eV": null}, "structure": {"cell": {"a": 6.04, "b": 10.469, "c": 6.025, "beta": 90.42}, "sites": [["Li", "2a", 0, 0, 0], ["Re", "2c", 0, 0, 0.5], ["Cl", "4i", 0.3071, 0, 0.2637], ["Cl", "8j", 0.1611, 0.1547, 0.7208]], "relaxed_in": "r²SCAN+rVV10", "starting_structure": "a calculated one from the Alexandria database"}, "ground_state": {"method": "r²SCAN+rVV10", "program": "dft", "energy_above_hull_meV_per_atom": 27, "magnetic_order": "antiferromagnetic"}, "notes_on_the_results": {"notes": ["The unshifted direct gap is under 0.15 eV. The dipoles grow as one over that gap, and a shift doesn't shrink them, so the absorption near the edge can be far too high. So none of the figures in these notes is given as a value.", "Optical spectrum by independent particles, in the DFT code with r²SCAN+rVV10, without excitons, local fields, phonons or spin–orbit coupling. Every transition is moved up by 0.92 eV, which makes the least direct gap 1.02 eV, as in HSE06. That is also its band gap, to within 0.02 eV.", "The transition across r²SCAN+rVV10's least direct gap is forbidden or nearly so: its Kane energy 2|p|²/m is under 0.01 eV. No transition at that point up to 3.0 eV higher has a mean Kane energy of 1 eV.", "Averaged over polarisations, absorption reaches 1 per μm (10⁴ cm⁻¹) at 1.02 eV, which is 0.01 eV above the band gap of 1.01 eV, and 10 per μm at 1.27 eV. At 589 nm (2.10 eV) it is 1.3 per μm.", "Some polarisation reaches 1 per μm at 1.02 eV, and at 1.35 eV all of them do, a spread of 0.33 eV. The first polarisation lies along a and the last along c, 90° apart.", "Up to 8 eV, the mean ε₂, smoothed by 0.1 eV, has peaks of 7.4 at 1.3 eV, 3.4 at 2.6 eV, 4.0 at 3.8 eV and 3.2 at 7.0 eV.", "With the ions held, the mean permittivity is 6.02 in the static limit, for a long-wave index of 2.45 and a birefringence of 0.495. At 589 nm the mean refractive index is 2.19 (1.98 along b, 2.04 at 16° from a and 2.51 at 16° from c), with a birefringence of 0.531. That photon's energy lies above the direct gap, so the index there is the real part of a complex one, and can change fast with the wavelength. The mean index rises by 0.4985 from 656 to 486 nm, for an Abbe number of 2.4, which doesn't count, since the crystal absorbs at or near those wavelengths.", "Sunlight (AM1.5G) offers 47.9 mA/cm² above the band gap of 1.01 eV, of which a film 500 nm thick on a mirror, with no reflection at its front, absorbs 37.1. With only the radiative loss of a perfect absorber with that gap, the film's efficiency would be 24.2%.", "The shift exceeds the gap that it corrects, so the strength of the absorption near the edge is uncertain. In a magnet one shift for all transitions is crude, and those within an ion's own shell, which colour many such crystals, are missing. Local fields would lower the index and the absorption most for light polarised perpendicular to its chains. If p, d or f levels of Re form a band edge, spin–orbit coupling mixes them, which can brighten a weak or forbidden transition, though not one that parity forbids, and can shrink the spread between polarisations."]}, "run_times": {"this_property": ["HSE06 single point with band energies (16 atoms, 24 k-points, bands at 3 k-points, spin-polarised): 83 s on 16 vCPUs (Intel Xeon).", "r²SCAN+rVV10 single point with independent-particle optics (16 atoms, 256 k-points, 141 bands, k·p interpolation between the k-points, spin-polarised): 57 s on 16 vCPUs (Intel Xeon).", "r²SCAN+rVV10 single point with independent-particle optics (16 atoms, 256 k-points, 1 k-point for the optics, 31 empty bands, spin-polarised): 54 s on 16 vCPUs (Intel Xeon).", "Together these used 52 vCPU-minutes."]}}